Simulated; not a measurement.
{"formula": "Sb2S3", "space_group": "Pnma", "property": "electronic permittivity and Born charges", "method": {"name": "HSE06 perturbation theory, with the ions held, on the structure from r²SCAN+rVV10", "program": "our DFT code", "known_error": "In our tests of HSE06 on 19 crystals without moments, the electronic permittivity was typically 2% from the measured one, and at worst 35% too low."}, "notes": ["The structure's stability wasn't tested in HSE06.", "The values leave out spin–orbit coupling.", "The remaining notes are on the crystal's structure and ground state.", "The gap in r²SCAN+rVV10 is typically 20 to 30% too narrow, by our tests."], "caution": "Some of these results are doubtful; see the notes after them.", "values": {"electronic_permittivity": null, "refractive_index": null, "principal_refractive_indices": null, "birefringence": null, "reflectance_below_the_gap": null, "electronic_polarisability_Å3_per_formula_unit": null, "electronic_permittivity_tensor": null, "born_charges_e": null}, "structure": {"cell": {"a": 11.479, "b": 3.842, "c": 11.214}, "sites": [["Sb", "4c", 0.0289, 0.25, 0.1732], ["Sb", "4c", 0.3526, 0.25, 0.965], ["S", "4c", 0.0496, 0.25, 0.6223], ["S", "4c", 0.2046, 0.25, 0.3091], ["S", "4c", 0.376, 0.25, 0.5608]], "relaxed_in": "r²SCAN+rVV10", "starting_structure": "a measured one from the Crystallography Open Database"}, "ground_state": {"method": "r²SCAN+rVV10", "program": "our DFT code", "energy_above_hull_meV_per_atom": 0, "magnetic_order": "none"}, "notes_on_the_results": {"notes": ["The numbers that follow are only as calculated, and are too unsure to count as results. The response to a field didn't converge with the k-points of our usual mesh, and a run on a finer one gave no result.", "Electronic permittivity ε∞, with the ions held: 6.86 along a, 11.86 along b and 10.36 along c, with a mean of 9.69. Well below the gap and above the vibrations, the mean gives a refractive index of 3.114, and the birefringence is 0.825.", "Born charges in e, as means over directions: Sb1 +4.38 (principal values +1.84, +5.13 and +6.17), Sb2 +4.61 (principal values +2.61, +4.24 and +6.97), S1 −3.13 (principal values −3.96, −3.87 and −1.58), S2 −2.81 (principal values −3.79, −3.46 and −1.18), S3 −3.05 (principal values −4.36, −3.47 and −1.32).", "Where the gap without exact exchange is narrow or closed, as it is here, HSE06's electronic permittivity can be far off.", "The remaining notes are on the crystal's structure and ground state.", "Only estimates put some other structures of this formula higher, so one may still be lower. They rest partly on a stored DFT result in ABINIT's r²SCAN, shifted by a fit to the scale of our DFT code's r²SCAN+rVV10, and partly on a structure that a learned potential relaxed, and DFT didn't."]}, "run_times": {"this_property": ["Our DFT code, HSE06 single point (20 atoms, 12 k-points): 86 s on 16 vCPUs (Intel Xeon).", "Our DFT code, HSE06 DFPT permittivity and Born charges with their ground state (20 atoms, 12 k-points): 22 min on 16 vCPUs (Intel Xeon).", "Our DFT code, r²SCAN DFPT permittivity and Born charges with their ground state, 2 runs (20 atoms): 4.0 min (12 k-points) and 21 min (32 k-points, 160-point k-mesh for the field's response in a reduced basis) on 16 vCPUs (Intel Xeon).", "Our DFT code, HSE06 DFPT permittivity and Born charges with their ground state, unfinished (20 atoms, 48 k-points): 5.1 h on 16 vCPUs (AMD EPYC).", "Together these used 95 vCPU-hours."]}}